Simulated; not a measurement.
{"series": "Wet etching by water, with 3 further water molecules: Ge–H, with F or GeH₃ on the centre", "what_changes": "the number of GeH₃ groups on the centre", "about": "These values are gathered from the members' own records, and the series may have further members that aren't given here. A pair of members is compared in the methods that have both. The methods disagree on it if two put it in opposite orders, each by more than any stated margin, and it's otherwise too close to tell if one is within that margin. Signs are counted likewise. A percentage is null where the mean size is within the margin. Agreement between methods doesn't show that they're right.", "quantities": [{"quantity": "the free-energy barrier at 25 °C, in kJ/mol, as the largest rise from the separate reactants, their complex or an intermediate", "methods_and_checks": ["Each cluster is a free molecule, whose name gives the bond that breaks after a dash, or as atoms 1 and 2 of its SMILES, and one step's rate isn't a film's etch rate. The functionals' values are def2-TZVPD single points by PySCF 2.15.1, in SMD water unless another continuum is named, on B3LYP-D4's structures, which a learned potential proposed, and with B3LYP-D4's vibrations. Any CCSD(T) is Psi4 1.11's DLPNO, with MP2's correction to the basis limit and ωB97M-V's solvation. The separate reactants are the cluster alone, and the etchant with its waters, each at 1 mol/L but for water, which is pure. Every method's barrier is along the path whose top is the lowest found by ωB97M-V, though it may start from a minimum beside that path, and every method's highest free energy is on that same path, which needn't be the lowest by the other methods. These calculations missed their check against measurements. ωB97M-V's barriers are 13 kJ/mol (17%) off on average for molecules in water, and order 49 of 53 clearly different pairs rightly, but its differences are about as far off as the measured ones are large. Against films' etch rates it's 27 kJ/mol (30%) off for Si, Ge and their compounds, and 44 (54%) too low for metals' oxides. It orders only 24 of 35 clear pairs of films rightly, and wrongly makes nitride faster than silica in dilute HF, and Ge slower than Si in H₂O₂."], "members": [{"member": "Ge(GeH₃)₂F–H", "note": "Associative.", "ωB97M-V": 140.7, "PBE0-D3(BJ)": 126.6, "r²SCAN-D4": 112.7, "LC-ωPBE-D3(BJ)": 138.7, "ωB97M-V in C-PCM": 148.2}, {"member": "Ge(GeH₃)₃–H", "note": "Direct.", "ωB97M-V": 197.5, "PBE0-D3(BJ)": 188.5, "r²SCAN-D4": 177.2, "LC-ωPBE-D3(BJ)": 199.7, "ωB97M-V in C-PCM": 211.3}], "agreement": {"margin": 4.0, "all methods": {"on_each_member's_sign": {"agree": 2, "disagree": 0}, "on_each_pair's_order": {"agree": 1, "disagree": 0}}, "PBE0-D3(BJ) against ωB97M-V": {"on_each_member's_sign": {"agree": 2, "disagree": 0}, "on_each_pair's_order": {"agree": 1, "disagree": 0}, "mean_difference": -11.5, "mean_absolute_difference_as_percent_of_the_mean_size": 6.8, "mean_absolute_difference_in_changes_between_members_as_percent_of_their_mean_size": 9.0}, "r²SCAN-D4 against ωB97M-V": {"on_each_member's_sign": {"agree": 2, "disagree": 0}, "on_each_pair's_order": {"agree": 1, "disagree": 0}, "mean_difference": -24.1, "mean_absolute_difference_as_percent_of_the_mean_size": 14.3, "mean_absolute_difference_in_changes_between_members_as_percent_of_their_mean_size": 13.6}, "LC-ωPBE-D3(BJ) against ωB97M-V": {"on_each_member's_sign": {"agree": 2, "disagree": 0}, "on_each_pair's_order": {"agree": 1, "disagree": 0}, "mean_difference": 0.1, "mean_absolute_difference_as_percent_of_the_mean_size": 1.2, "mean_absolute_difference_in_changes_between_members_as_percent_of_their_mean_size": 7.4}, "ωB97M-V in C-PCM against ωB97M-V": {"on_each_member's_sign": {"agree": 2, "disagree": 0}, "on_each_pair's_order": {"agree": 1, "disagree": 0}, "mean_difference": 10.7, "mean_absolute_difference_as_percent_of_the_mean_size": 6.3, "mean_absolute_difference_in_changes_between_members_as_percent_of_their_mean_size": 11.1}}}, {"quantity": "the path's highest free energy above the separate reactants at 25 °C, in kJ/mol", "methods_and_checks": ["Each cluster is a free molecule, whose name gives the bond that breaks after a dash, or as atoms 1 and 2 of its SMILES, and one step's rate isn't a film's etch rate. The functionals' values are def2-TZVPD single points by PySCF 2.15.1, in SMD water unless another continuum is named, on B3LYP-D4's structures, which a learned potential proposed, and with B3LYP-D4's vibrations. Any CCSD(T) is Psi4 1.11's DLPNO, with MP2's correction to the basis limit and ωB97M-V's solvation. The separate reactants are the cluster alone, and the etchant with its waters, each at 1 mol/L but for water, which is pure. Every method's barrier is along the path whose top is the lowest found by ωB97M-V, though it may start from a minimum beside that path, and every method's highest free energy is on that same path, which needn't be the lowest by the other methods. These calculations missed their check against measurements. ωB97M-V's barriers are 13 kJ/mol (17%) off on average for molecules in water, and order 49 of 53 clearly different pairs rightly, but its differences are about as far off as the measured ones are large. Against films' etch rates it's 27 kJ/mol (30%) off for Si, Ge and their compounds, and 44 (54%) too low for metals' oxides. It orders only 24 of 35 clear pairs of films rightly, and wrongly makes nitride faster than silica in dilute HF, and Ge slower than Si in H₂O₂."], "members": [{"member": "Ge(GeH₃)₂F–H", "ωB97M-V": 140.7, "PBE0-D3(BJ)": 126.6, "r²SCAN-D4": 112.7, "LC-ωPBE-D3(BJ)": 138.7, "ωB97M-V in C-PCM": 148.2}, {"member": "Ge(GeH₃)₃–H", "ωB97M-V": 197.5, "PBE0-D3(BJ)": 188.5, "r²SCAN-D4": 177.2, "LC-ωPBE-D3(BJ)": 199.7, "ωB97M-V in C-PCM": 211.3}], "agreement": {"margin": 4.0, "all methods": {"on_each_member's_sign": {"agree": 2, "disagree": 0}, "on_each_pair's_order": {"agree": 1, "disagree": 0}}, "PBE0-D3(BJ) against ωB97M-V": {"on_each_member's_sign": {"agree": 2, "disagree": 0}, "on_each_pair's_order": {"agree": 1, "disagree": 0}, "mean_difference": -11.5, "mean_absolute_difference_as_percent_of_the_mean_size": 6.8, "mean_absolute_difference_in_changes_between_members_as_percent_of_their_mean_size": 9.0}, "r²SCAN-D4 against ωB97M-V": {"on_each_member's_sign": {"agree": 2, "disagree": 0}, "on_each_pair's_order": {"agree": 1, "disagree": 0}, "mean_difference": -24.1, "mean_absolute_difference_as_percent_of_the_mean_size": 14.3, "mean_absolute_difference_in_changes_between_members_as_percent_of_their_mean_size": 13.6}, "LC-ωPBE-D3(BJ) against ωB97M-V": {"on_each_member's_sign": {"agree": 2, "disagree": 0}, "on_each_pair's_order": {"agree": 1, "disagree": 0}, "mean_difference": 0.1, "mean_absolute_difference_as_percent_of_the_mean_size": 1.2, "mean_absolute_difference_in_changes_between_members_as_percent_of_their_mean_size": 7.4}, "ωB97M-V in C-PCM against ωB97M-V": {"on_each_member's_sign": {"agree": 2, "disagree": 0}, "on_each_pair's_order": {"agree": 1, "disagree": 0}, "mean_difference": 10.7, "mean_absolute_difference_as_percent_of_the_mean_size": 6.3, "mean_absolute_difference_in_changes_between_members_as_percent_of_their_mean_size": 11.1}}}, {"quantity": "the free energy of the whole reaction with the neutral reagent, between separate molecules with no explicit water at 25 °C, in kJ/mol", "methods_and_checks": ["Each cluster is a free molecule, whose name gives the bond that breaks after a dash, or as atoms 1 and 2 of its SMILES, and one step's rate isn't a film's etch rate. The functionals' values are def2-TZVPD single points by PySCF 2.15.1, in SMD water unless another continuum is named, on B3LYP-D4's structures, which a learned potential proposed, and with B3LYP-D4's vibrations. Any CCSD(T) is Psi4 1.11's DLPNO, with MP2's correction to the basis limit and ωB97M-V's solvation. The separate reactants are the cluster alone, and the etchant with its waters, each at 1 mol/L but for water, which is pure.", "Against eight measured equilibria, ωB97M-V's net reactions are 28 kJ/mol (109%) too favourable for the four in which HF replaces a borate's OH, and 6 (47%) off on average for the rest."], "members": [{"member": "Ge(GeH₃)₂F–H", "ωB97M-V": -18.4, "PBE0-D3(BJ)": -12.3, "r²SCAN-D4": -24.5, "LC-ωPBE-D3(BJ)": -13.7, "CCSD(T)": -15.3, "ωB97M-V in C-PCM": -21.1}, {"member": "Ge(GeH₃)₃–H", "ωB97M-V": 9.2, "PBE0-D3(BJ)": 14.6, "r²SCAN-D4": 3.7, "LC-ωPBE-D3(BJ)": 13.9, "CCSD(T)": 12.6, "ωB97M-V in C-PCM": 7.8}], "agreement": {"margin": 4.0, "all methods": {"on_each_member's_sign": {"agree": 1, "disagree": 0, "too_close_to_tell": 1}, "on_each_pair's_order": {"agree": 1, "disagree": 0}}, "PBE0-D3(BJ) against ωB97M-V": {"on_each_member's_sign": {"agree": 2, "disagree": 0}, "on_each_pair's_order": {"agree": 1, "disagree": 0}, "mean_difference": 5.75, "mean_absolute_difference_as_percent_of_the_mean_size": 41.7, "mean_absolute_difference_in_changes_between_members_as_percent_of_their_mean_size": 2.5}, "r²SCAN-D4 against ωB97M-V": {"on_each_member's_sign": {"agree": 1, "disagree": 0, "too_close_to_tell": 1}, "on_each_pair's_order": {"agree": 1, "disagree": 0}, "mean_difference": -5.8, "mean_absolute_difference_as_percent_of_the_mean_size": 42.0, "mean_absolute_difference_in_changes_between_members_as_percent_of_their_mean_size": 2.2}, "LC-ωPBE-D3(BJ) against ωB97M-V": {"on_each_member's_sign": {"agree": 2, "disagree": 0}, "on_each_pair's_order": {"agree": 1, "disagree": 0}, "mean_difference": 4.7, "mean_absolute_difference_as_percent_of_the_mean_size": 34.1, "mean_absolute_difference_in_changes_between_members_as_percent_of_their_mean_size": 0.0}, "CCSD(T) against ωB97M-V": {"on_each_member's_sign": {"agree": 2, "disagree": 0}, "on_each_pair's_order": {"agree": 1, "disagree": 0}, "mean_difference": 3.25, "mean_absolute_difference_as_percent_of_the_mean_size": 23.6, "mean_absolute_difference_in_changes_between_members_as_percent_of_their_mean_size": 1.1}, "ωB97M-V in C-PCM against ωB97M-V": {"on_each_member's_sign": {"agree": 2, "disagree": 0}, "on_each_pair's_order": {"agree": 1, "disagree": 0}, "mean_difference": -2.05, "mean_absolute_difference_as_percent_of_the_mean_size": 14.9, "mean_absolute_difference_in_changes_between_members_as_percent_of_their_mean_size": 4.7}}}]}